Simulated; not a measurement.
{"material": "amorphous Si₉₂B₈ oxynitride with 61% N", "family": "silicate glasses and oxynitrides", "design": {"base": "Si", "second": "B", "second_percent": 8, "third": null, "third_percent": 0, "fourth": null, "fourth_percent": 0, "nitrogen": 61}, "nominal_atomic_percent": {"B": 3.2, "N": 36.62, "O": 23.41, "Si": 36.77}, "method": "One cell of this glass, which learned potentials quenched from the melt and DFT then relaxed. One cell's values scatter about the glass's. Springs kept the hot anions from pairing. So fast a quench leaves more disorder than a real glass has, and the composition may really crystallise or unmix. VASP then calculated the cells in r²SCAN+rVV10 at one k-point, without spin. A cell counts as relaxed if no force is over 0.15 eV/Å. A learned potential proposes how the ions follow a strain or a field, and directions in which it slides are pinned. That can leave one cell's modulus a fifth too high. The moduli are Voigt's averages, an upper bound. Neighbours are counted within 1.32 times the cation's usual distance to its three nearest anions, and their means are over the cations. The mean bond length averages each kind of bond's median. The formation energy is from the elements' crystals and molecules, whose runs had their own cutoff and k-meshes, with no correction. The electrons' responses are plain r²SCAN's. The spectrum is of independent electrons on a finer mesh, with the empty bands raised by HSE06's shift. Tauc's line is fitted where α is 30,000 to 200,000 per cm, and no gap is given where it ends well below the cells' lowest transitions. The index is at 633 nm, from ε∞ in a finite field, with that spectrum's dispersion.", "check_against_measurements": {"summary": "Against measurements on dense films and bulk glasses of oxides and oxynitrides, this method's mean error, and its root-mean-square error in a change, were: density 1% low and 5% (45 cases); Young's modulus 18% low and 21% (29 cases); index 1% high and 3% (34 cases); dielectric constant κ 3% low and 37% (76 cases); Tauc gap 13% low and 23% (31 cases, and 1 with no value). Over amorphous materials of all sorts, they were 1% high and 2% for 50 bond lengths, and 1% high and 13% for 53 coordination numbers. No formation energy or thermal conductivity was compared.", "properties": {"density": {"bar": "met", "least_change_taken_as_resolved": "12%"}, "Young's modulus": {"bar": "missed, with an error in a change of 21% (23% among films), against a bar of 11% and 64% for predicting no change", "least_change_taken_as_resolved": "26%"}, "refractive index": {"bar": "missed, with an error in a change of 4.1% among films, against a bar of 3.5% and 19% for predicting no change", "least_change_taken_as_resolved": "7%"}, "dielectric constant κ": {"bar": "missed, with an error in a change of 37% (45% among films), against a bar of 15% and 90% for predicting no change", "least_change_taken_as_resolved": "57%"}, "Tauc gap": {"bar": "missed, with an error in a change of 23%, against a bar of 9% and 39% for predicting no change", "least_change_taken_as_resolved": "26%"}, "mean bond length": {"bar": "missed, with an error in a change of 2.7% among films, against a bar of 2% and 22% for predicting no change", "least_change_taken_as_resolved": "4%"}, "mean coordination number": {"bar": "missed, with an error in a change of 13% (15% among films), against a bar of 10% and 69% for predicting no change", "least_change_taken_as_resolved": "17%"}}}, "atoms_in_the_cell": {"B": 3, "N": 37, "O": 23, "Si": 37}, "density_g_per_cm3": 2.899, "youngs_modulus_gpa": 201.788, "mean_coordination": 3.975, "mean_bond_length_angstrom": 1.692, "formation_energy_ev_per_atom": -1.668, "bulk_modulus_gpa": 126.326, "shear_modulus_gpa": 81.777, "failures": [], "structure_from_the_learned_potential": {"cubic_cell_side_angstrom": 10.382, "positions_angstrom": {"B": [[1.614, 6.389, 4.039], [6.995, 2.364, 1.468], [8.805, 6.74, 8.899]], "N": [[7.133, 7.493, 2.057], [5.822, 2.974, 1.9], [9.0, 9.561, 1.195], [6.969, 4.883, 6.023], [8.956, 1.7, 4.947], [9.278, 5.413, 9.161], [4.918, 8.809, 3.334], [6.428, 0.375, 6.041], [0.138, 1.51, 7.512], [6.684, 5.078, 3.337], [0.684, 4.316, 0.935], [2.144, 2.549, 2.809], [1.242, 6.912, 5.395], [3.24, 5.71, 9.776], [5.812, 5.287, 0.36], [6.388, 2.126, 4.439], [1.286, 9.675, 6.233], [5.217, 5.753, 8.025], [8.83, 7.896, 9.819], [2.682, 0.934, 8.329], [1.746, 1.461, 0.688], [2.391, 7.51, 3.268], [9.551, 3.738, 7.065], [4.264, 3.333, 8.95], [0.868, 9.8, 9.306], [8.604, 5.167, 1.488], [6.953, 7.497, 5.045], [10.137, 3.712, 3.465], [8.185, 6.599, 7.576], [7.135, 3.792, 8.577], [10.261, 0.922, 2.785], [2.141, 4.997, 4.113], [4.386, 3.504, 3.85], [10.337, 8.746, 3.662], [7.701, 9.924, 3.637], [4.24, 5.892, 2.49], [4.169, 5.917, 5.423]], "O": [[6.331, 9.299, 0.277], [8.962, 5.881, 4.271], [7.151, 1.873, 0.214], [0.884, 8.223, 0.99], [4.712, 8.189, 9.019], [4.387, 1.029, 2.326], [7.132, 8.947, 7.643], [0.462, 6.3, 2.838], [2.375, 10.106, 2.898], [7.894, 1.066, 8.292], [2.456, 4.877, 7.206], [9.275, 8.53, 6.073], [4.004, 0.57, 4.825], [1.492, 3.466, 8.986], [9.39, 2.891, 9.696], [8.081, 2.387, 2.342], [3.434, 3.729, 1.139], [4.48, 2.305, 6.623], [5.37, 0.669, 8.468], [4.113, 7.846, 1.013], [2.983, 7.307, 7.472], [1.113, 2.644, 5.364], [3.641, 10.12, 0.12]], "Si": [[10.155, 8.942, 10.358], [3.948, 10.258, 3.385], [1.357, 3.516, 4.034], [5.493, 5.574, 6.402], [4.148, 5.327, 0.86], [6.7, 0.126, 7.671], [0.928, 7.906, 2.561], [6.666, 8.47, 3.554], [9.634, 4.631, 0.208], [0.077, 2.97, 8.355], [4.144, 2.64, 2.356], [7.871, 7.947, 6.562], [3.921, 7.568, 2.602], [7.728, 8.516, 0.696], [5.679, 4.462, 9.133], [4.163, 1.756, 8.131], [0.423, 8.54, 5.429], [10.038, 2.34, 6.094], [9.604, 5.22, 2.919], [4.755, 8.972, 0.031], [6.962, 5.744, 1.718], [7.488, 0.851, 4.796], [7.417, 5.846, 4.676], [2.253, 0.34, 9.872], [5.197, 1.457, 5.468], [2.552, 6.261, 6.305], [1.773, 3.144, 1.121], [8.293, 4.838, 7.602], [3.815, 5.065, 3.953], [3.989, 6.825, 8.635], [6.084, 3.486, 3.504], [7.821, 2.37, 9.239], [1.212, 0.152, 7.611], [9.299, 9.844, 2.86], [2.842, 4.338, 8.699], [9.348, 2.237, 3.327], [1.505, 0.992, 2.352]]}}, "structure_relaxed_by_dft": {"cubic_cell_side_angstrom": 10.39, "positions_angstrom": {"B": [[1.604, 6.384, 4.04], [6.988, 2.367, 1.468], [8.811, 6.747, 8.901]], "N": [[7.143, 7.506, 2.06], [5.816, 2.974, 1.909], [9.011, 9.56, 1.2], [6.979, 4.893, 6.034], [8.97, 1.698, 4.941], [9.277, 5.418, 9.167], [4.926, 8.812, 3.347], [6.435, 0.386, 6.047], [0.144, 1.512, 7.515], [6.686, 5.088, 3.341], [0.685, 4.326, 0.942], [2.152, 2.55, 2.813], [1.242, 6.915, 5.4], [3.248, 5.714, 9.79], [5.819, 5.29, 0.367], [6.396, 2.141, 4.452], [1.294, 9.678, 6.236], [5.214, 5.744, 8.034], [8.833, 7.9, 9.828], [2.683, 0.936, 8.332], [1.761, 1.461, 0.689], [2.39, 7.503, 3.261], [9.555, 3.735, 7.066], [4.261, 3.335, 8.961], [0.869, 9.811, 9.308], [8.611, 5.168, 1.489], [6.974, 7.51, 5.039], [10.15, 3.708, 3.457], [8.203, 6.607, 7.571], [7.138, 3.794, 8.577], [10.274, 0.919, 2.785], [2.132, 4.995, 4.115], [4.383, 3.506, 3.861], [10.349, 8.752, 3.668], [7.712, 9.939, 3.637], [4.244, 5.896, 2.499], [4.162, 5.918, 5.437]], "O": [[6.338, 9.318, 0.285], [8.972, 5.866, 4.275], [7.151, 1.888, 0.209], [0.887, 8.25, 0.994], [4.74, 8.18, 9.037], [4.388, 1.025, 2.329], [7.156, 8.962, 7.651], [0.459, 6.313, 2.844], [2.377, 10.109, 2.901], [7.901, 1.068, 8.298], [2.441, 4.888, 7.221], [9.285, 8.55, 6.077], [4.008, 0.577, 4.829], [1.492, 3.463, 9.002], [9.397, 2.9, 9.694], [8.077, 2.382, 2.347], [3.433, 3.736, 1.141], [4.486, 2.316, 6.628], [5.373, 0.674, 8.472], [4.123, 7.862, 1.023], [2.988, 7.318, 7.487], [1.114, 2.63, 5.361], [3.644, 10.125, 0.105]], "Si": [[10.16, 8.95, 10.36], [3.954, 10.26, 3.392], [1.357, 3.513, 4.04], [5.486, 5.544, 6.414], [4.152, 5.339, 0.869], [6.705, 0.127, 7.674], [0.932, 7.917, 2.564], [6.68, 8.484, 3.556], [9.647, 4.645, 0.208], [0.075, 2.974, 8.355], [4.138, 2.64, 2.367], [7.879, 7.956, 6.562], [3.923, 7.571, 2.61], [7.736, 8.524, 0.699], [5.683, 4.46, 9.15], [4.164, 1.764, 8.139], [0.427, 8.543, 5.434], [10.045, 2.337, 6.096], [9.618, 5.217, 2.915], [4.765, 8.983, 0.031], [6.97, 5.756, 1.723], [7.494, 0.861, 4.797], [7.426, 5.852, 4.678], [2.254, 0.341, 9.875], [5.201, 1.467, 5.47], [2.55, 6.276, 6.318], [1.776, 3.144, 1.118], [8.294, 4.842, 7.594], [3.808, 5.065, 3.962], [3.996, 6.827, 8.647], [6.085, 3.493, 3.513], [7.826, 2.375, 9.241], [1.214, 0.152, 7.61], [9.31, 9.85, 2.867], [2.84, 4.343, 8.711], [9.357, 2.236, 3.317], [1.509, 0.989, 2.355]]}}, "run_times": ["melt and quench on the learned potential PET-MAD-S 1.6 (with VASP's single points, to correct its pressure), 6 runs (100 to 103 atoms): 5,249 to 10,079 s each on 4 vCPUs (AMD EPYC).", "r²SCAN+rVV10 relaxation in VASP, 6 runs (100 to 103 atoms): 181 to 425 s each on 16 vCPUs (AMD EPYC, Intel Xeon).", "r²SCAN response to a field in VASP, 4 runs (100 atoms): 441 to 1,616 s each on 16 vCPUs (AMD EPYC, Intel Xeon).", "r²SCAN+rVV10 force constants in VASP, 4 runs (100 atoms): 411 to 1,844 s each on 16 vCPUs (AMD EPYC, Intel Xeon).", "r²SCAN+rVV10 elastic constants in VASP, 6 runs (100 to 103 atoms): 544 to 1,264 s each on 16 vCPUs (AMD EPYC, Intel Xeon).", "HSE06 levels in VASP, 4 runs (100 atoms): 94 to 115 s each on 16 vCPUs (AMD EPYC, Intel Xeon).", "r²SCAN optical spectrum in VASP, 4 runs (100 atoms): 463 to 654 s each on 16 vCPUs (AMD EPYC, Intel Xeon)."]}